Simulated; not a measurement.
{"formula": "KTl2TaSe4", "space_group": "I-42m", "property": "band gap", "method": {"name": "HSE06, without phonons or spin–orbit coupling, but for the values that name the coupling", "program": "dft", "known_error": "In our tests on 56 compounds of Tl, Pb or Bi, HSE06 without spin–orbit coupling missed the measured gap by 0.5 eV on average, and was usually too wide."}, "notes": ["HSE06's band edges were sought on its k-mesh, at points where the ground state's bands lie at or near their edges, and where its own levels pointed to a narrower gap. So a place that symmetry doesn't fix is usually taken from those bands, and is only rough.", "The change that spin–orbit coupling makes to the gap is from HSE06 made self-consistent with it.", "In our tests on 16 gaps under 4 eV, HSE06 with the coupling was 0.2 eV narrower than measured on average, and it can be 1 eV narrower in an ionic crystal.", "Coordinates of k are in the reciprocal axes of the conventional cell."], "values": {"band_gap_eV": 2.81, "gap_type": "indirect", "valence_top_at": "zone-boundary point k = (0.5, 0.5, 0)", "conduction_bottom_at": "near k = (0, 0, 0.79)", "least_direct_gap_eV": 2.89, "least_direct_gap_at": "zone-boundary point k = (0.5, 0.5, 0)", "band_gap_with_spin_orbit_eV": 2.48, "least_direct_gap_with_spin_orbit_eV": 2.65}, "structure": {"cell": {"a": 7.874, "c": 7.923}, "sites": [["K", "2a", 0, 0, 0], ["Tl", "4c", 0, 0.5, 0], ["Ta", "2b", 0, 0, 0.5], ["Se", "8i", 0.1792, 0.1792, 0.331]], "relaxed_in": "r²SCAN+rVV10", "starting_structure": "a calculated one from the Open Quantum Materials Database"}, "ground_state": {"method": "r²SCAN+rVV10", "program": "dft", "energy_above_hull_meV_per_atom": 0, "band_gap_eV": 2.39, "band_gap_with_spin_orbit_eV": 2.14, "magnetic_order": "none"}, "run_times": {"this_property": ["HSE06 single point with band energies, 2 runs (8 atoms): 10 s (32 k-points, bands at 1 k-point) and 18 s (3×3×3 k-mesh, bands at 4 k-points) on 16 vCPUs (AMD EPYC).", "HSE06+SOC single point with band energies (8 atoms, 3×3×3 k-mesh, bands at 4 k-points): 94 s on 16 vCPUs (AMD EPYC).", "Together these used 33 vCPU-minutes."]}}